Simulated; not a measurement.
{"formula": "ZrTiInAl", "space_group": "P4mm", "property": "Bader charges", "method": {"name": "r²SCAN, with Bader's analysis of the density", "program": "our DFT code", "known_error": "In our tests on over 100 crystals, our DFT code's and VASP's mean charges of an element differed by 0.01 e in the median, and by about 0.3 e at most, in perchlorates, where our DFT code's match a calculation with all the electrons."}, "notes": ["A Bader charge is not an oxidation state: in a salt it's usually smaller, and in an alloy it also counts how the atoms share the space.", "Our own script averages the atoms' charges, and gives any maximum of the density on a bond between two like atoms of a non-metal or metalloid to those atoms.", "Electrons between the atoms, as in an electride, count as an atom's unless the density has a maximum there."], "caution": "The crystal's structure or ground state is in some doubt; see the notes after the results.", "values": {"mean_charges_e": {"Zr": 0.78, "Ti": 0.81, "In": -0.79, "Al": -0.8}, "mean_basin_volumes_Å3": {"Zr": 17.6, "Ti": 13.8, "In": 24.5, "Al": 20.2}}, "structure": {"cell": {"a": 2.99, "c": 8.518}, "sites": [["Zr", "1a", 0, 0, 0], ["Ti", "1a", 0, 0, 0.4616], ["In", "1b", 0.5, 0.5, 0.7184], ["Al", "1b", 0.5, 0.5, 0.2439]], "relaxed_in": "r²SCAN", "starting_structure": "a calculated one from the Alexandria database"}, "ground_state": {"method": "r²SCAN", "program": "our DFT code", "energy_above_hull_meV_per_atom": 46, "magnetic_order": "antiferromagnetic", "kind_of_order_is_decided_in_this_method": false}, "repeats": [{"of": "Bader's analysis", "report": ["The program critic2 divided VASP's r²SCAN density of our DFT code's structure among the atoms by Bader's method.", "Bader charges, in e, as each element's mean: Zr +0.77, Ti +0.80, In −0.79 and Al −0.79."]}], "notes_on_the_results": {"notes": ["The remaining notes are on the crystal's structure and ground state.", "The magnetic order is undecided, since the lowest states are too close to rank with confidence. Only some starts reach its moments, and DFT often gives such a metal moments that the real one lacks, so this one's may not be real."]}, "run_times": {"this_property": ["Our DFT code, r²SCAN single point with Bader charges (8 atoms, 1,600 k-points, spin-polarised): 35 s on 16 vCPUs (AMD EPYC)."]}}